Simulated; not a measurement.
{"property": "capture of carriers at a defect's level", "host": "Hf₀.₅Zr₀.₅O₂ in hafnia's polar orthorhombic form, with Hf and Zr in alternate (001) planes", "formula": "HfZrO4", "space_group": "Pc", "defect": "Ta on a site of Hf next to an interstitial H", "symbol": "Ta_Hf–H_i", "level": "(-2/-3)", "series": ["Capture at the levels of Ta_Hf–H_i in Hf₀.₅Zr₀.₅O₂ in hafnia's polar orthorhombic form, with Hf and Zr in alternate (001) planes", "Capture at the (-2/-3) level of Ta_Hf in Hf₀.₅Zr₀.₅O₂ in hafnia's polar orthorhombic form, with Hf and Zr in alternate (001) planes, alone and with a neighbouring defect", "Capture at the (-2/-3) level of H_i in Hf₀.₅Zr₀.₅O₂ in hafnia's polar orthorhombic form, with Hf and Zr in alternate (001) planes, alone and with a neighbouring defect"], "method": "Every value is calculated by DFT, and not measured, in our plane-wave PAW DFT code. Each is under its method's name: the screened hybrid HSE06; DD-r²SCAN, which is r²SCAN with a share of 1/ε∞ = 0.205 of unscreened exact exchange; the middle-range hybrid HISS; or plain r²SCAN, whose gap is too narrow. The cell has 144 sites, on r²SCAN's lattice, with one mean-value k-point and smooth cutoffs centred on 510 eV (HSE06 and HISS) and 540 eV (DD-r²SCAN and r²SCAN). Each charge's start came from a search of many sites, shapes and spins in r²SCAN and HSE06, on an earlier build. HSE06 relaxed those starts. To find two states that a downhill path joins, one charge's structure is then given the other charge and relaxed. Each method relaxed both states at those spins, and followed each along the line through the minima, with closed shells kept unpolarised. Lower electronic states were searched for at both minima's structures, and not at the other points. The points take a looser SCF tolerance than the default, which moved a test's energy by under 0.2 meV. Where the carrier leaves its orbital on the defect, the difference of the two curves is extended as a straight line. Levels have Kumagai and Oba's correction (Phys. Rev. B 89, 195205), and count from that method's own band edges. The ions beyond the cell are added, as a second vibration that a point charge displaces, to the relaxation energies, Huang–Rhys factors, light, barriers and cross-sections. Cross-sections follow Alkauskas, Yan and Van de Walle (Phys. Rev. B 90, 075202), on each method's anharmonic curves. All take HSE06's electron–phonon coupling with the bands within 26 meV of the edge, uncorrected for the cell's charge, and a point charge's Sommerfeld factor at HSE06's harmonic mean mass. That analysis is by our own code. There is no spin–orbit coupling, dispersion term, vibrational entropy or narrowing of the gap by vibrations.", "lab_check": {"result": "This kind missed most of the marks that were set before it was compared with measurements. Only its levels passed. The figures are HSE06's, mostly for Si, Ge and GaN, and no gate oxide or silicon nitride was checked.", "levels": "Passed in HSE06 and DD-r²SCAN, and missed in the other two. 55 of 57 were found, and missed by 0.13 eV on average (10% of the gap), and by up to 0.67. DD-r²SCAN's missed by 0.13, HISS's by 0.18 and r²SCAN's by 0.28. Differences within a host missed by 0.14 eV, which is 90% of their mean size, though those over 0.2 eV had the right sign in 93% of pairs. The only three in oxides (Ga₂O₃ and ZnO) were all about 0.4 eV too shallow (34 to 71% of their depth). HSE06's gaps of GaN and AlN are 8% too narrow, and the other hybrids' 5 to 16% too wide. Oxides' gaps may be further off.", "relaxation_energies": "Missed. 20 were too large by 0.17 eV on average (53% of the measured mean), as an offset and not a factor, and the other hybrids' were larger still. In GaN about 0.07 eV of that comes from how the measured ones are defined. Changes within a host were good to 28%, and those over 0.1 eV had the right sign in 96% of pairs. Ten phonon energies were 37% too low, largely as they leave out the ions beyond the cell.", "light": "Missed. All 16 energies were too low, by 0.45 eV on average (17%; DD-r²SCAN's missed by 12% and HISS's by 11%) and by up to 1.3 in ZnO, though changes over 0.2 eV within a host all had the right sign. Ten widths in GaN were within 11% on average, but their order was unreliable.", "cross_sections": "Missed badly. 30 of 44 got a value. The 16 that release under three times their relaxation energy were off by a median factor of 10, and by up to 10⁵. The other 14 were off by a median factor of about 6,000, and by up to 10¹⁰ or more, nearly all too low, as were all 7 at attractive centres.", "barriers": "Missed. The cross-sections' own had a value for only 11, which missed by 0.02 eV on average, or as much as their size. Of the 16 classical barriers on the curves, 8 were under 0.1 eV, and the rest were 0.12 to 2.3 eV. So a high barrier or a small cross-section here doesn't show that the real capture is slow."}, "known_error": "A random sample, of 69 levels of 25 defects, was repeated in HSE06 in a cell about twice as large, at one k-point. In gaps over 2 eV the levels moved by 0.3% of the gap on average, the relaxation energies by 1.5% of their mean and the barriers by 5% of theirs. In narrower gaps those were 1.3%, 7% and 27%, the last mostly in a few cases. Cross-sections typically moved under twofold, but at worst by over 10⁵ (in Ge). By the later, fuller set of those repeats, about one in nine distances between the minima, and one in seven Huang–Rhys factors, moved by 10% or more. Searching 26 crossings in all coordinates changed their barriers by about 20% of their mean, and lowered 5 by over 0.1 eV. In a small cell, VASP's HSE06 repeated 172 sums of the two relaxation energies to 0.3% of their mean in the wider gaps, and to 0.5% in the narrower. In one more it ended in another electronic state, and was 55% higher. A barrier that rests on an extended curve is rough. Searching 61 defects again, with three times the random moves, found a lower state at 7 of their 183 stable charges (4%).", "definitions": "Q is the mass-weighted distance along the straight line from the higher charge's minimum (x = 0) to the lower's (x = 1). A charge's relaxation energy is its energy at the other's structure above its own minimum. Its phonon energy is from the cell's curvature along Q about that minimum, and its Huang–Rhys factor counts the phonons in its relaxation. A barrier on the curves is the least classical energy at which the two states meet, with the carrier at its band's edge. Tunnelling or a crossing off the line can make a real activation energy far lower, and a repulsive centre's field adds to it. Marcus's is (released − λ)²/4λ, for the mean relaxation energy λ, where the two are within twofold. A capture is inverted if it releases more than the final charge's relaxation energy. Light's energies are vertical ones, between the level and that band's edge. They're given where they lie in the gap and both charges keep the carrier on the defect, and don't show that it glows. A width is at half height, for a Gaussian. It takes one vibration along the line for all those in the cell, and so is narrower than they would give wherever soft and stiff ones both take part. A cross-section is for direct capture by many phonons alone, into one final structure, and is the coefficient over √(3kT/m), with the density-of-states mass. It leaves out capture through excited or hydrogen-like states, other vibrations, Auger capture and light, so a real one can be far larger. The carrier is taken to be in its band, though many oxides trap holes by themselves. A host's atom between the sites, with an empty site beside it, has sometimes just swung aside by about 1 Å, with its bonds whole. A small v is a vacancy.", "notes_with_values_in_HSE06_unless_they_name_another_method": ["In this host HSE06 traps a hole with no defect, about 0.35 eV from its band's edge. So a defect binds one only by as much as its level is deeper than that."], "band_gap_eV": {"HSE06": 5.62, "DD-r²SCAN": 6.33, "HISS": 6.49, "r²SCAN": 4.47}, "level_above_valence_band_eV": {"HSE06": 5.15, "DD-r²SCAN": 5.51, "HISS": 5.82, "r²SCAN": 4.35}, "distance_between_the_minima_u½Å": {"HSE06": 2.14, "DD-r²SCAN": 2.2, "HISS": 2.37, "r²SCAN": 1.91}, "longest_move_of_an_atom_Å": {"HSE06": 0.16, "DD-r²SCAN": 0.17, "HISS": 0.2, "r²SCAN": 0.12}, "part_of_each_relaxation_energy_from_ions_beyond_the_cell_eV": 0.29, "states": [{"charge": -2, "net_spin_μB": 0, "structure_in_HSE06": "One Ta lies 0.54 Å from a 7-fold site of Hf, with 1 H at 1.79 Å and 6 O at 2.05 to 2.28 Å. One H lies between the sites, with 1 Ta at 1.79 Å, 4 O at 2.09 to 2.22 Å, 1 Hf at 2.11 Å and 1 Zr at 2.16 Å. Those two atoms are 1.79 Å apart. Of the host's other atoms, these have drawn together: O–Hf from 3.44 to 2.74 Å.", "relaxation_energy_eV": {"HSE06": 0.79, "DD-r²SCAN": 0.83, "HISS": 0.87, "r²SCAN": 0.71}, "phonon_energy_meV": {"HSE06": 30, "DD-r²SCAN": 30, "HISS": 29, "r²SCAN": 31}, "Huang_Rhys_factor": {"HSE06": 20.0, "DD-r²SCAN": 21.0, "HISS": 23.0, "r²SCAN": 17.0}}, {"charge": -3, "net_spin_μB": 1, "structure_in_HSE06": "One Ta lies 0.57 Å from a 7-fold site of Hf, with 1 H at 1.80 Å and 6 O at 2.12 to 2.34 Å. One H lies between the sites, with 1 Ta at 1.80 Å, 1 Zr at 2.07 Å, 4 O at 2.09 to 2.32 Å and 1 Hf at 2.17 Å. Those two atoms are 1.80 Å apart. Of the host's other atoms, these have drawn together: O–Zr from 3.23 to 2.60 Å and O–Hf from 3.44 to 2.70 Å.", "relaxation_is_a_rough_one_from_an_extended_curve_in": "r²SCAN", "relaxation_energy_eV": {"HSE06": 0.71, "DD-r²SCAN": 0.76, "HISS": 0.8, "r²SCAN": 0.61}, "phonon_energy_meV": {"HSE06": 29, "DD-r²SCAN": 30, "HISS": 29, "r²SCAN": 29}, "Huang_Rhys_factor": {"HSE06": 18.0, "DD-r²SCAN": 19.0, "HISS": 21.0, "r²SCAN": 15.0}}], "electron_capture": {"reaction": "Ta_Hf–H_i(-2) + e⁻ → Ta_Hf–H_i(-3)", "centre": "repulsive", "energy_released_eV": {"HSE06": 0.47, "DD-r²SCAN": 0.82, "HISS": 0.67, "r²SCAN": 0.11}, "barrier_rests_on_an_extended_curve_in": "DD-r²SCAN", "barrier_on_the_curves_eV": {"HSE06": 0.02, "DD-r²SCAN": 0.0, "HISS": 0.01}, "Marcus's_barrier_eV": {"HSE06": 0.03, "DD-r²SCAN": 0.0, "HISS": 0.01, "r²SCAN": 0.11}, "emitted_light_eV": {"DD-r²SCAN": 0.07}, "absorbed_light_that_frees_the_carrier_eV": {"HSE06": 1.26, "DD-r²SCAN": 1.65, "HISS": 1.54, "r²SCAN": 0.83}, "direct_multiphonon_cross_section_at_300_K_cm²": {"HSE06": 7.2e-19, "DD-r²SCAN": 1.8e-18, "HISS": 1.6e-18, "r²SCAN": 2e-20}, "its_range_among_the_hybrids_in_decades": 0.4, "in_HSE06": {"coupling_eV_per_u½Å": 0.017, "coupling_taken_at": "Ta_Hf–H_i(-3)", "Sommerfeld_factor_at_300_K": 0.0004, "coefficient_at_300_K_cm³_per_s": 6.2e-12, "cross_section_cm²": {"150 K": 6.9e-20, "450 K": 2.1e-18}, "its_activation_energy_near_300_K_eV": 0.07}}, "hole_capture": {"reaction": "Ta_Hf–H_i(-3) + h⁺ → Ta_Hf–H_i(-2)", "centre": "attractive", "energy_released_eV": {"HSE06": 5.15, "DD-r²SCAN": 5.51, "HISS": 5.82, "r²SCAN": 4.35}, "barrier_on_the_curves_eV": {"HSE06": "over 2.5", "DD-r²SCAN": "over 2.5", "HISS": "over 2.5", "r²SCAN": "over 2.5"}, "Marcus's_barrier_eV": {"HSE06": "over 2.5", "DD-r²SCAN": "over 2.5", "HISS": "over 2.5", "r²SCAN": "over 2.5"}, "emitted_light_eV": {"HSE06": 4.36, "DD-r²SCAN": 4.68, "HISS": 4.96, "r²SCAN": 3.64}, "its_width_at_0_K_eV": {"HSE06": 0.47, "DD-r²SCAN": 0.48, "HISS": 0.48, "r²SCAN": 0.46}, "absorbed_light_that_frees_the_carrier_eV": {"DD-r²SCAN": 6.27}, "doubts_on_the_cross_section": "In HSE06 the capture releases over three times its relaxation energy, where one vibration gives far too little, and other routes usually take over. An attractive centre often captures much faster through its hydrogen-like states.", "direct_multiphonon_cross_section_at_300_K_cm²": {"HSE06": "under 1e-24", "DD-r²SCAN": "under 1e-24", "HISS": "under 1e-24", "r²SCAN": "under 1e-24"}, "in_HSE06": {"coupling_eV_per_u½Å": 0.0095, "coupling_taken_at": "Ta_Hf–H_i(-2)", "Sommerfeld_factor_at_300_K": 27.0}}, "agreement_between_methods": {"the_level_lies": {"in the gap's upper half": "HSE06, DD-r²SCAN, HISS and r²SCAN"}, "the_lower_barrier_on_the_curves_is": {"the electron's": "HSE06, DD-r²SCAN, HISS and r²SCAN"}, "the_electron's_capture_is": {"not inverted": "HSE06, HISS and r²SCAN", "inverted": "DD-r²SCAN"}, "the_hole's_capture_is": {"inverted": "HSE06, DD-r²SCAN, HISS and r²SCAN"}, "range_of_λ_among_the_hybrids_as_percent_of_its_mean": 11}, "atoms_in_HSE06": {"orbital_that_takes_the_carrier": "By Löwdin's projections at x = 0.5 and one k-point, which can make like atoms differ, it has 67% on Ta1 (mostly d) and 7% on Zr1 (mostly d), and 2% on the half of the atoms that is furthest from the defect.", "bonds_and_near_distances_that_change_most_Å_from_-2_to_-3": ["O1–Zr2 2.803 → 2.604", "Zr3–O5 3.053 → 2.942", "Hf1–O9 2.272 → 2.371", "Zr1–H1 2.160 → 2.069", "O6–Ta1 2.218 → 2.302", "O8–Hf1 2.348 → 2.426"], "columns": "atom | place at x = 0, in Å from the defect's middle | move to x = 1, in Å | moments at x = 0 and 1, in μB | Bader charges likewise", "nearest_atoms": ["H1 | 0.12 0.86 0.22 | -0.14 0.06 0.00 | 0.00 0.01 | -0.52 -0.54", "Ta1 | -0.12 -0.86 -0.22 | 0.02 0.03 0.02 | 0.00 0.68 | 2.27 1.90", "O1 | 1.15 0.04 -1.56 | -0.08 0.10 -0.10 | 0.00 0.03 | -1.35 -1.36", "O2 | 0.83 2.73 0.82 | 0.00 0.00 -0.01 | 0.00 0.00 | -1.37 -1.37", "Hf1 | 2.05 1.47 -0.37 | -0.03 -0.07 0.04 | 0.00 0.00 | 2.69 2.61", "O3 | 0.74 -2.53 0.77 | -0.02 -0.03 0.03 | 0.00 0.02 | -1.37 -1.38", "O4 | -0.20 -0.43 1.87 | 0.04 -0.01 0.04 | 0.00 0.01 | -1.33 -1.34", "O5 | -1.44 0.42 -1.30 | -0.05 -0.03 -0.08 | 0.00 0.02 | -1.36 -1.36", "Zr1 | -0.79 1.54 2.06 | 0.00 -0.03 -0.01 | 0.00 0.05 | 2.69 2.65", "O6 | 0.53 -2.37 -1.72 | -0.01 -0.03 -0.05 | 0.00 0.03 | -1.39 -1.40", "O7 | -1.83 -2.08 0.66 | -0.04 -0.01 0.03 | 0.00 0.01 | -1.37 -1.37", "O8 | 0.51 2.61 -1.73 | -0.01 0.04 -0.01 | 0.00 0.00 | -1.38 -1.38", "Zr2 | -0.79 1.48 -2.99 | 0.03 -0.03 0.02 | 0.00 0.01 | 2.73 2.72", "O9 | 3.15 2.90 -1.75 | 0.02 0.01 -0.01 | 0.00 0.00 | -1.40 -1.40", "Zr3 | -3.45 -1.10 -3.03 | 0.01 0.01 0.01 | 0.00 0.00 | 2.73 2.72"]}, "curves_in_HSE06": {"columns": "x | Q in u½Å | the cell's energy in eV above its own minimum, of Ta_Hf–H_i(-2) | of Ta_Hf–H_i(-3). Brackets mark a point that the curve leaves out, as one charge's electrons are changing their state there or before it, and a dash one that wasn't obtained.", "points": ["-2.31 | -4.95 | 2.586 | –", "-1.69 | -3.62 | 1.397 | –", "-1.10 | -2.36 | 0.599 | –", "-0.53 | -1.14 | 0.139 | (0.855)", "0.00 | 0.00 | 0.000 | 0.426", "0.25 | 0.54 | 0.031 | 0.246", "0.50 | 1.07 | 0.125 | 0.112", "0.75 | 1.61 | 0.282 | 0.029", "1.00 | 2.14 | 0.502 | 0.000", "1.56 | 3.34 | 1.228 | 0.149", "2.11 | 4.53 | 2.278 | 0.612", "2.66 | 5.71 | 3.661 | 1.412", "3.23 | 6.92 | 5.450 | 2.615"]}, "host_crystal": {"primitive_cell_Å": ["0.0000 5.0511 0.0000", "-0.0077 0.0000 5.0781", "5.2654 0.0000 -0.0080"], "supercell_matrix": [[-2, 1, -1], [1, -2, -1], [-1, -2, 1]], "nearest_image_Å": 12.5, "means_over_directions_in_r²SCAN": {"optical_permittivity": 4.88, "static_permittivity": 23.6, "mean_longitudinal_optical_phonon_meV": 83}, "masses_of_one_band_and_valley_in_HSE06": {"electron": {"density_of_states": 1.8, "harmonic_mean": 1.8}, "hole": {"density_of_states": 2.5, "harmonic_mean": 1.7}}}, "run_times": ["HSE06 relaxation and search for lower electronic states in our DFT code, 3 runs (145 atoms): 36 to 47 s each on one H100.", "HSE06 in our DFT code: both charges' relaxations, the points of both curves, and the searches for lower electronic states (145 atoms): 213 s on one H100.", "HSE06 relaxation of the perfect supercell, and band edges in the primitive cell, in our DFT code (144 atoms): 24 s on one H200.", "HSE06 electron–phonon couplings with the band edges in our DFT code (145 atoms): 154 s on one H100.", "DD-r²SCAN in our DFT code: both charges' relaxations, the points of both curves, and the searches for lower electronic states (145 atoms): 339 s on one H100.", "DD-r²SCAN relaxation of the perfect supercell, and band edges in the primitive cell, in our DFT code (144 atoms): 24 s on one H200.", "HISS in our DFT code: both charges' relaxations, the points of both curves, and the searches for lower electronic states (145 atoms): 319 s on one H100.", "HISS relaxation of the perfect supercell, and band edges in the primitive cell, in our DFT code (144 atoms): 34 s on one H200.", "r²SCAN in our DFT code: both charges' relaxations, the points of both curves, and the searches for lower electronic states (145 atoms): 1,446 s on 32 vCPUs (AMD EPYC 9755).", "r²SCAN relaxation of the perfect supercell, and band edges in the primitive cell, in our DFT code (144 atoms): 17 s on 32 vCPUs (AMD EPYC)."]}